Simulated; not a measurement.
{"formula": "C22H18CuLu2N2O18", "space_group": "P-1", "property": "band gap and magnetic moments under pressure", "method": {"name": "r²SCAN+rVV10, from cells of slightly less and more volume with the shape and atoms relaxed, at 0 K", "program": "dft", "known_error": "In our tests of r²SCAN on nine mostly stiff crystals without moments, the gap's dE/d ln V was on average 1.0 eV from the measured one and its dE/dP 7 meV per GPa, though a soft crystal's error per GPa can be many times that, and those tests say nothing of a magnet's slopes."}, "notes": ["Its molecules, chains or layers are only weakly bound to one another, so the modulus, and any slope per GPa, is rough.", "The remaining notes are on the crystal's structure and ground state.", "r²SCAN binds monovalent Cu in oxides too weakly against divalent Cu and the metal, by about 0.1 eV for each Cu atom in our test against measurement. So it makes Cu₂O unstable against CuO and Cu, though the real one is stable.", "Without a U, the gap in r²SCAN+rVV10 of a compound with moments on an open d shell can be several times too narrow.", "r²SCAN+rVV10 can choose the wrong magnetic order, or give one to a crystal that really has none."], "caution": "Some of these results are doubtful; see the notes after them.", "values": {"gap_slope_with_pressure_meV_per_GPa": -11.3, "gap_slope_with_log_volume_eV": 0.23, "least_direct_gap_slope_with_log_volume_eV": 1.45, "log_moment_slope_with_log_volume": null, "hydrostatic_bulk_modulus_GPa": 20.0}, "structure": {"cell": {"a": 6.441, "b": 7.844, "c": 12.94, "alpha": 102.75, "beta": 91.58, "gamma": 101.37}, "sites": [["N", "2i", 0.2158, 0.8909, 0.0504], ["H", "2i", 0.0033, 0.9457, 0.3653], ["H", "2i", 0.0799, 0.6302, 0.9804], ["H", "2i", 0.1083, 0.2247, 0.2963], ["H", "2i", 0.1444, 0.8242, 0.2715], ["H", "2i", 0.1585, 0.2982, 0.4211], ["H", "2i", 0.2175, 0.8918, 0.5152], ["H", "2i", 0.3802, 0.9946, 0.4275], ["H", "2i", 0.3271, 0.2722, 0.8338], ["H", "2i", 0.3647, 0.5113, 0.0613], ["Lu", "2i", 0.4283, 0.5751, 0.6475], ["Cu", "1a", 0, 0, 0], ["C", "2i", 0.0869, 0.8349, 0.3505], ["C", "2i", 0.0734, 0.3322, 0.6487], ["C", "2i", 0.2124, 0.7166, 0.0319], ["C", "2i", 0.2707, 0.873, 0.4351], ["C", "2i", 0.2702, 0.9173, 0.7745], ["C", "2i", 0.3518, 0.1997, 0.1193], ["C", "2i", 0.3733, 0.6535, 0.0746], ["C", "2i", 0.3743, 0.0107, 0.1123], ["C", "2i", 0.3884, 0.7226, 0.4151], ["C", "2i", 0.4559, 0.0422, 0.8437], ["C", "2i", 0.4574, 0.2252, 0.8653], ["O", "2i", 0.0893, 0.9222, 0.8045], ["O", "2i", 0.1367, 0.3626, 0.5603], ["O", "2i", 0.153, 0.4391, 0.7342], ["O", "2i", 0.2038, 0.2206, 0.0598], ["O", "2i", 0.2215, 0.2863, 0.3525], ["O", "2i", 0.3087, 0.8243, 0.6864], ["O", "2i", 0.4491, 0.671, 0.3244], ["O", "2i", 0.4235, 0.6424, 0.4875], ["O", "2i", 0.4779, 0.3269, 0.1787]], "relaxed_in": "r²SCAN+rVV10", "starting_structure": "a measured one from the Crystallography Open Database"}, "ground_state": {"method": "r²SCAN+rVV10", "program": "dft", "energy_above_hull_meV_per_atom": 154, "band_gap_eV": 1.92, "magnetic_order": "ferromagnetic", "kind_of_order_is_decided_in_this_method": false}, "notes_on_the_results": {"notes": ["With 2% less and more volume (steps of 0.02 in ln V), and the shape and atoms relaxed, in the same magnetic order, the pressure changes by +0.44 and −0.36 GPa, which is a bulk modulus of 20.0 GPa. Each 1% of volume changes a by 0.41%, b by 0.39% and c by 0.22%, and the angles too.", "The r²SCAN+rVV10 gap changes by −5 meV when squeezed and by +4 meV when stretched, so dE/d ln V is 0.23 eV and dE/dP is −11.3 meV per GPa.", "The least direct gap changes by −27 meV when squeezed and by +31 meV when stretched, so its dE/d ln V is 1.45 eV and its dE/dP is −72.7 meV per GPa.", "The moments are too weak for a slope, at 0.019 μB per atom. From the squeezed cell to the stretched one, the integral of the spin density's size is 0.019, 0.019 and 0.019 μB per atom.", "A slope of under 1 eV in the volume is within the method's error, so even its sign is unsure.", "The remaining notes are on the crystal's structure and ground state.", "The magnetic order is undecided, since the lowest states are too close to rank with confidence.", "The gap depends on the order: in r²SCAN+rVV10 and on the same k-points, another state, with opposed spins and no net moment, has a gap that is 0.06 eV wider."]}, "run_times": {"this_property": ["r²SCAN+rVV10 relaxation in a fixed cell, 11 runs (63 atoms, 72 k-points, spin-polarised): from 59 s (1 step) to 7.4 min (9 steps) on 16 vCPUs, summing to 42 min.", "r²SCAN+rVV10 single point with band energies, 3 runs (63 atoms, 72 k-points, bands at 43 k-points, spin-polarised): 57 s to 2.6 min each on 16 vCPUs, summing to 4.7 min.", "Together these used 12 vCPU-hours."]}}